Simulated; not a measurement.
{"formula": "CuInSnS4", "space_group": "Imma", "property": "phonon spectrum", "method": {"name": "harmonic phonons by finite displacements in r²SCAN", "program": "The DFT code for the forces and phonopy 4.13 for the interpolation, with our own scripts for the force constants and sums", "known_error": "In our tests of r²SCAN on insulators without moments, the highest optical frequency at Γ, without any longitudinal shift, was typically 1.3% from the measured one (91 crystals) and the entropy at 298 K 1.2% (62), with nine in ten within about 6 and 4%, but one soft polar mode was 30% too low."}, "notes": ["The force constants are from frozen waves at 5 distinct wavevectors, on a superlattice that is at least 14 Å across.", "The LO–TO splitting is from Born charges and ε∞ found by perturbation theory with r²SCAN.", "The sums over the modes are given whether or not the crystal survives to each temperature, and leave out anharmonicity and thermal expansion.", "An instability between the calculated wavevectors could be missed, as could a weak one to a uniform strain.", "The Debye temperature is that of a Debye spectrum with the same mean frequency, and can lie far from the usual one, which rests on the sound waves.", "The dispersion's lines are in the reciprocal axes of the conventional cell, and run from Γ up to the wave that doubles the primitive cell. A point with * is interpolated, which is least sure for the lowest branches, and can make a real mode imaginary. At ζ = 0 the longitudinal modes have their shift for that direction.", "Wavevectors q are in the reciprocal axes of the conventional cell.", "The values leave out spin–orbit coupling.", "The remaining notes are on the crystal's structure and ground state.", "r²SCAN puts Cu's and Ag's filled d levels too high, so such a compound's gap is typically 0.6 to 1.1 eV too narrow, and can close."], "values": {"has_imaginary_modes": false, "highest_frequency_cm-1": 353, "optical_frequencies_at_gamma_cm-1": [56, 59, 63, 78, 87, 89, 94, 94, 94, 102, 112, 148, 160, 172, 195, 196, 199, 201, 207, 209, 219, 230, 231, 241, 243, 249, 253, 258, 263, 293, 293, 302, 303, 303, 306, 308, 319, 352, 353], "frequencies_at_zone_boundary_cm-1": {"q = (1/2, 0, 1/2)": [47, 50, 55, 60, 66, 78, 85, 86, 92, 101, 109, 109, 129, 131, 137, 142, 146, 179, 197, 205, 218, 222, 226, 230, 240, 240, 241, 253, 272, 274, 275, 275, 279, 281, 290, 292, 304, 306, 317, 334, 338, 348], "q = (0, 1/2, 1/2)": [48, 48, 60, 60, 66, 81, 84, 87, 91, 91, 97, 116, 123, 132, 138, 146, 155, 178, 203, 210, 217, 217, 227, 233, 239, 241, 241, 254, 270, 271, 271, 274, 276, 281, 291, 300, 301, 305, 316, 324, 344, 352], "q = (0, 0, 1)": [55, 65, 66, 71, 81, 83, 84, 93, 94, 100, 102, 116, 116, 117, 132, 142, 158, 165, 197, 209, 219, 225, 237, 239, 239, 244, 255, 263, 264, 270, 274, 277, 280, 283, 285, 300, 308, 313, 314, 320, 338, 339], "q = (1/2, 1/2, 0)": [61, 61, 68, 68, 83, 83, 86, 86, 96, 96, 110, 110, 124, 124, 132, 132, 161, 161, 203, 203, 225, 225, 234, 234, 238, 238, 261, 261, 271, 271, 275, 275, 281, 281, 293, 293, 304, 304, 329, 329, 332, 332]}, "dispersion_cm-1": {"(ζ, 0, 0)": {"ζ = 0": [0, 0, 0, 56, 59, 63, 78, 87, 89, 94, 94, 97, 102, 112, 148, 160, 172, 195, 196, 199, 201, 207, 209, 230, 231, 241, 243, 249, 251, 258, 263, 275, 293, 293, 302, 303, 303, 306, 308, 328, 352, 353], "ζ = 1/2*": [40, 60, 61, 62, 72, 79, 81, 85, 92, 98, 110, 110, 112, 125, 137, 144, 156, 178, 199, 213, 217, 218, 229, 231, 234, 235, 244, 264, 265, 271, 276, 276, 283, 285, 289, 299, 301, 301, 322, 333, 337, 345], "ζ = 1": [55, 65, 66, 71, 81, 83, 84, 93, 94, 100, 102, 116, 116, 117, 132, 142, 158, 165, 197, 209, 219, 225, 237, 239, 239, 244, 255, 263, 264, 270, 274, 277, 280, 283, 285, 300, 308, 313, 314, 320, 338, 339]}, "(0, ζ, 0)": {"ζ = 0": [0, 0, 0, 56, 59, 63, 78, 87, 89, 94, 94, 94, 102, 112, 152, 160, 172, 195, 196, 199, 201, 207, 209, 219, 230, 241, 242, 249, 253, 258, 263, 263, 293, 293, 303, 303, 306, 308, 316, 319, 352, 353], "ζ = 1/2*": [43, 60, 64, 66, 69, 80, 84, 85, 85, 96, 99, 105, 106, 130, 143, 151, 155, 178, 211, 211, 215, 218, 219, 233, 236, 240, 250, 255, 267, 271, 272, 274, 276, 282, 291, 298, 307, 308, 310, 324, 344, 349], "ζ = 1": [55, 65, 66, 71, 81, 83, 84, 93, 94, 100, 102, 116, 116, 117, 132, 142, 158, 165, 197, 209, 219, 225, 237, 239, 239, 244, 255, 263, 264, 270, 274, 277, 280, 283, 285, 300, 308, 313, 314, 320, 338, 339]}, "(0, 0, ζ)": {"ζ = 0": [0, 0, 0, 56, 59, 63, 78, 88, 89, 94, 94, 94, 102, 112, 148, 162, 172, 195, 196, 199, 202, 207, 209, 219, 231, 241, 243, 249, 253, 258, 263, 263, 293, 300, 302, 303, 303, 306, 315, 319, 352, 353], "ζ = 1/2*": [43, 47, 60, 67, 69, 73, 82, 84, 93, 94, 94, 97, 112, 118, 140, 159, 163, 187, 196, 208, 208, 218, 222, 228, 234, 241, 250, 250, 258, 264, 265, 275, 288, 289, 291, 302, 307, 307, 312, 321, 346, 350], "ζ = 1": [55, 65, 66, 71, 81, 83, 84, 93, 94, 100, 102, 116, 116, 117, 132, 142, 158, 165, 197, 209, 219, 225, 237, 239, 239, 244, 255, 263, 264, 270, 274, 277, 280, 283, 285, 300, 308, 313, 314, 320, 338, 339]}}, "density_of_states": {"bin_width_cm-1": 20, "percent_of_modes": [0, 1, 4, 8, 12, 6, 5, 4, 2, 1, 7, 11, 5, 11, 9, 7, 4, 3]}, "mean_frequency_cm-1": 197, "mean_frequency_by_element_cm-1": {"Cu": 106, "In": 122, "Sn": 134, "S": 254}, "debye_temperature_of_the_mean_frequency_K": 378, "widest_gap_cm-1": 0, "zero_point_energy_meV_per_atom": 36.6, "vibrational_free_energy_meV_per_atom": {"50 K": 36, "100 K": 33, "200 K": 16, "298 K": -12, "600 K": -137, "1000 K": -363}, "vibrational_entropy_J_per_K_mol_atoms": {"50 K": 3.3, "100 K": 10.1, "200 K": 22.2, "298 K": 31.0, "600 K": 47.6, "1000 K": 60.1}, "isochoric_heat_capacity_J_per_K_mol_atoms": {"50 K": 6.3, "100 K": 13.7, "200 K": 20.7, "298 K": 22.8, "600 K": 24.4, "1000 K": 24.7}, "isochoric_specific_heat_at_298_K_J_per_g_K": 0.376, "mean_on_site_force_constant_N_per_m": {"Cu": 49, "In": 133, "Sn": 164, "S": 130}, "rms_displacement_along_one_axis_at_298_K_Å": {"Cu": 0.121, "In": 0.097, "Sn": 0.089, "S": 0.087}, "rms_displacement_along_one_axis_at_0_K_Å": {"Cu": 0.053, "In": 0.04, "Sn": 0.038, "S": 0.049}, "rms_displacement_by_axis_at_298_K_Å": {"Cu": {"a": 0.107, "b": 0.136, "c": 0.119}, "In": {"a": 0.101, "b": 0.091, "c": 0.1}, "Sn": {"a": 0.083, "b": 0.097, "c": 0.087}, "S": {"a": 0.086, "b": 0.089, "c": 0.087}}}, "measured": ["Measured on InCuSnS4 (alloy, Fd-3m): highest zone-centre phonon 353 cm⁻¹ (Raman)."], "structure": {"cell": {"a": 7.462, "b": 7.426, "c": 10.51}, "sites": [["Cu", "4e", 0, 0.25, 0.6164], ["In", "4a", 0, 0, 0], ["Sn", "4c", 0.25, 0.25, 0.25], ["S", "8h", 0, 0.0054, 0.2512], ["S", "8i", 0.2446, 0.25, 0.0065]], "relaxed_in": "r²SCAN", "starting_structure": "a calculated one from the Materials Project"}, "ground_state": {"method": "r²SCAN", "program": "dft", "energy_above_hull_meV_per_atom": 0, "magnetic_order": "none"}, "notes_on_the_results": {"notes": ["The optical frequencies at Γ are without the shift of the longitudinal modes, which takes none above the highest.", "The zone's boundary is listed only where a wave doubles the cell. The softest mode there has 62% of its kinetic energy on In, 20% on S and 12% on Cu, and moves the atoms mostly along b. In moves furthest.", "The spectrum has no gap wider than 6 cm⁻¹."]}, "run_times": {"this_property": ["r²SCAN single point (14 atoms, 6×6×6 k-mesh): 36 s on 4 vCPUs (AMD EPYC).", "r²SCAN single point, 65 runs: from 19 s (14 atoms, 6×6×6 k-mesh) to 77 s (28 atoms, 108 k-points) on 16 vCPUs, summing to 46 min.", "r²SCAN DFPT permittivity and Born charges with their ground state (14 atoms, 72 k-points, 9×9×9 k-mesh for the density and further k-points of its own for the field's response): 3.4 min on 16 vCPUs (AMD EPYC).", "phonopy, phonon spectrum and thermal properties from given force constants (14 atoms): 3 s on 4 vCPUs (AMD EPYC).", "phonopy, phonon density of states from given force constants (14 atoms): 2 s on 4 vCPUs (AMD EPYC).", "phonopy, phonon dispersion from given force constants (14 atoms): 1 s on 4 vCPUs (AMD EPYC).", "Together these used 13 vCPU-hours."]}}